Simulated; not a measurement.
{"step": "C• + H₂ → C–H + H", "site": "a dangling bond on C, backed by three Si", "place": "0.8 Å into the 4H-SiC from interface 2, the C face, (000-1), of 4H-SiC under SiO₂", "stack": "SiO₂ on the polar faces of 4H-SiC (model 3)", "series": ["the step X• + H₂ → X–H + H (X is the site's own atom), at the dangling bonds in a stack of SiO₂ on the polar faces of 4H-SiC (model 3)"], "model": "The clean cell has 280 atoms and is 11.1 × 11.1 Å in the plane. It repeats 15 Å of 4H-SiC and 12 Å of amorphous SiO₂, with no vacuum. In the plane the 4H-SiC has r²SCAN's lattice constant (a = 3.078 Å). The film is one small, fully bonded network of about 2.2 g/cm³, which stands in for the glass. Interface 1 has 11 Si–O bonds to the film, with one C adatom on a hollow between three Si (the H3 site). Interface 2 has six C–Si and three C–O bonds to the film. The cell is one of 48 networks that were annealed by switching bonds under a model of springs, with eight H atoms on chosen sorts of site. The learned potential PET-MAD relaxed the lowest, and r²SCAN chose among eight for a low energy, a clean gap, a small field in the channel and a usual density. The cell was aged until 47 anneals and pushes with PET-MAD proposed nothing that r²SCAN put 0.01 eV lower. r²SCAN then relaxed its atoms and its period. A real interface has many local structures, and this is only one.", "method": "Plane-wave PAW DFT in our DFT code, with waves that fade out about a cutoff of 510 eV and end at 561, the one k-point (¼, ¼, ¼) and 0.01 eV of Gaussian smearing. A model of springs sketched routes for this step, with its possible partners and the sides from which they meet. PET-MAD and another learned potential followed those, and proposed 4 routes. The meta-GGA r²SCAN took a single point at each one's top, and relaxed the ends of the lowest 3, with all atoms free in a fixed lattice. It ran a climbing-image nudged elastic band of five inner images on 1 of them. The screened hybrid HSE06 then relaxed that route's ends and band again. The values in the double range-separated hybrid HISS and the long-range corrected hybrid LC-ωPBE are single points on HSE06's structures. The values in r²SCAN+rVV10 and the GGA RPBE are single points on r²SCAN's structures. The periodic images of each stage's fitted dipole are removed by this study's own model of layered dielectrics. Every functional's start, top and end were solved with a search for lower electronic states. This is one step at one site of one model, and another mechanism can be lower. The energies have no vibrations, tunnelling or temperature.", "known_errors": "Against 10 measured activation energies of H₂'s reaction with dangling bonds and of the H's loss, with zero-point terms, HSE06 was 0.35 eV off on average (16% of their size). That missed our marks, but beat predicting no change between like cases. The others' mean misses were: HISS 0.36 eV (17%), r²SCAN 0.39 eV (18%). At the Si and Ge of a channel, its barriers counted from H₂ in the gas were on average 0.33 eV too low (21%), and its energies to free an H atom 0.48 eV too high (18%). Some of the measured barriers count from H₂ dissolved in the oxide, which could move that first error by 0.1 eV (6%) either way. Those are all in Si, SiGe, SiC or SiO₂, and no other material's, passivant's or step's energy was checked. In 162 cases drawn at random, a wider search from another seed found a top over 0.1 eV lower in r²SCAN for 11, by up to 1.05 eV (65% of its barrier). In 124 cases, VASP's r²SCAN barrier on the same structures differed by 0.01 eV on average (0.9%). A site alone was relaxed once from the clean stack's structure, with no search for lower forms. ", "conventions": "The reaction energy is the end's less the start's. Each is this route's own local minimum, with the reactants or the products side by side, and their lowest form can lie well under it. Atoms keep their numbers in the clean stack, but for added ones and the site's own H, which follow those, and z runs across the layers. Each near atom is given in one periodic image, so a bond may cross the cell's edge. An IAO charge is an atom's charge in our DFT code's intrinsic atomic orbitals.", "bonds_in_HSE06": {"broken": ["H281–H282"], "formed": ["C4–H281"]}, "barrier_eV": {"HSE06": 0.2, "HISS": 0.3, "LC-ωPBE": 0.27, "r²SCAN": 0.21, "r²SCAN+rVV10": 0.2, "RPBE": 0.17}, "reverse_barrier_eV": {"HSE06": 0.27, "HISS": 0.37, "LC-ωPBE": 0.44, "r²SCAN": 0.18, "r²SCAN+rVV10": 0.19, "RPBE": 0.14}, "reaction_energy_eV": {"HSE06": -0.07, "HISS": -0.07, "LC-ωPBE": -0.17, "r²SCAN": 0.03, "r²SCAN+rVV10": 0.01, "RPBE": 0.03}, "eV over the neutral dangling bond alone and H₂ in the gas": {"start": {"HSE06": 0.24, "HISS": 0.2, "LC-ωPBE": 0.26, "r²SCAN": 0.18, "r²SCAN+rVV10": 0.08, "RPBE": 0.52}, "top": {"HSE06": 0.44, "HISS": 0.5, "LC-ωPBE": 0.53, "r²SCAN": 0.39, "r²SCAN+rVV10": 0.27, "RPBE": 0.69}, "end": {"HSE06": 0.17, "HISS": 0.13, "LC-ωPBE": 0.09, "r²SCAN": 0.21, "r²SCAN+rVV10": 0.08, "RPBE": 0.55}}, "eV over the neutral passivated site alone and a free H atom": {"start": {"HSE06": 0.22, "HISS": 0.2, "LC-ωPBE": 0.32, "r²SCAN": -0.02, "r²SCAN+rVV10": -0.08, "RPBE": 0.26}, "top": {"HSE06": 0.42, "HISS": 0.5, "LC-ωPBE": 0.59, "r²SCAN": 0.19, "r²SCAN+rVV10": 0.12, "RPBE": 0.43}, "end": {"HSE06": 0.15, "HISS": 0.13, "LC-ωPBE": 0.15, "r²SCAN": 0.01, "r²SCAN+rVV10": -0.07, "RPBE": 0.29}}, "reaction_energy_between_the_separated_parts_eV": {"HSE06": 0.02, "HISS": 0.0, "LC-ωPBE": -0.06, "r²SCAN": 0.2, "r²SCAN+rVV10": 0.16, "RPBE": 0.26}, "agreement_of_the_functionals": {"spread_of_the_barrier": "0.13 eV, or 65% of HSE06's barrier", "all_give_the_reaction_energy_one_sign": false}, "paths": {"HSE06": {"distance_along_it_angstrom": [0.0, 0.56, 1.01, 1.53, 2.12, 2.66, 3.22], "uncorrected_energy_eV": [0.0, 0.06, 0.19, -0.02, -0.06, -0.07, -0.07], "lengths_angstrom": {"C4–H281": [2.24, 1.85, 1.36, 1.1, 1.1, 1.1, 1.1], "H281–H282": [0.75, 0.76, 0.92, 1.61, 2.17, 2.7, 3.26]}}, "r²SCAN": {"distance_along_it_angstrom": [0.0, 0.56, 1.01, 1.52, 2.19, 2.83, 3.37], "uncorrected_energy_eV": [0.0, 0.05, 0.21, 0.05, 0.03, 0.03, 0.03], "lengths_angstrom": {"C4–H281": [2.24, 1.85, 1.34, 1.11, 1.1, 1.1, 1.1], "H281–H282": [0.74, 0.76, 0.93, 1.6, 2.26, 2.89, 3.42]}}}, "hydrogen's_vibrations_in_r²SCAN": {"moving_atoms_with_all_others_held": ["H281", "H282"], "harmonic_modes_per_cm": {"start": [249, 311, 319, 385, 511, 4330], "top": ["1005i", 340, 454, 988, 1008, 1473], "end": [86, 142, 505, 902, 926, 2912], "H₂ in the gas": [4437]}, "zero_point_energy_to_add_eV": {"barrier": {"H": -0.114, "D": -0.081}, "top_over_H₂_in_the_gas": {"H": -0.01, "D": -0.01}, "reverse_barrier": {"H": -0.075, "D": -0.053}, "reaction_energy": {"H": -0.039, "D": -0.028}}}, "rates": {"about": "Estimates as (kT/h) exp(−barrier/kT), with any zero-point term above, and with no entropy or tunnelling. They are for atoms that already lie as at that end, so the supply of a reactant isn't in them. A barrier under 0.15 eV has none, nor has a path with no top between its ends, or an end that is held or that lies over a dip. The isotope ratio is from the harmonic partition functions of the modes above. An error of 0.1 eV is a factor of 18 at 125 °C, and of 6 at 400 °C.", "forward at 125 °C": {"log10_per_second": {"HISS": 10.6, "LC-ωPBE": 10.9}, "spread_in_decades": 0.3, "rate_over_that_with_D_for_every_moving_H": 4.3}, "forward at 400 °C": {"log10_per_second": {"HISS": 11.8, "LC-ωPBE": 12.0}, "spread_in_decades": 0.2, "rate_over_that_with_D_for_every_moving_H": 2.8}, "reverse at 125 °C": {"log10_per_second": {"HSE06": 10.5, "HISS": 9.2, "LC-ωPBE": 8.3}, "spread_in_decades": 2.2, "rate_over_that_with_D_for_every_moving_H": 2.7}, "reverse at 400 °C": {"log10_per_second": {"HSE06": 11.7, "HISS": 10.9, "LC-ωPBE": 10.4}, "spread_in_decades": 1.3, "rate_over_that_with_D_for_every_moving_H": 2.0}}, "electrons_in_HSE06": {"gap of 4H-SiC, eV": 3.13, "start": {"iao_charges": {"H281": -0.03, "H282": 0.03, "C4": -0.84}, "hirshfeld_spins": {"C4": 0.58}, "localised orbitals over the valence edge of 4H-SiC": [{"eV": 2.4, "spin": "down", "filling": 0.0, "largest_shares": {"C4": 0.51}}]}, "top": {"iao_charges": {"H281": 0.07, "H282": 0.02, "C4": -0.91}, "hirshfeld_spins": {"C4": 0.34, "H282": 0.34, "H281": 0.08}, "localised orbitals over the valence edge of 4H-SiC": [{"eV": 0.17, "spin": "up", "filling": 1.0, "largest_shares": {"C4": 0.27, "H282": 0.27, "H281": 0.09}}, {"eV": 2.92, "spin": "down", "filling": 0.0, "largest_shares": {"H282": 0.33, "C4": 0.28, "H281": 0.1}}]}, "end": {"iao_charges": {"H281": 0.21, "H282": 0.0, "C4": -1.0}, "hirshfeld_spins": {"H282": 0.8}, "localised orbitals over the valence edge of 4H-SiC": [{"eV": -1.41, "spin": "up", "filling": 1.0, "largest_shares": {"H282": 0.38}}]}}, "ends_in_HSE06": {"start": [{"atom": "H281", "bonds_angstrom": {"H282": 0.746}}, {"atom": "H282", "bonds_angstrom": {"H281": 0.746}}, {"atom": "C4", "bonds_angstrom": {"Si30": 1.828, "Si21": 1.829, "Si18": 1.835}, "bond_angles_degrees": [112.4, 115.6, 116.8]}], "end": [{"atom": "H281", "bonds_angstrom": {"C4": 1.097}}, {"atom": "H282", "bonds_angstrom": {}}, {"atom": "C4", "bonds_angstrom": {"H281": 1.097, "Si30": 1.855, "Si21": 1.857, "Si18": 1.863}, "bond_angles_degrees": [108.0, 108.1, 108.6, 108.8, 111.0, 112.2]}]}, "near_atoms_in_HSE06_angstrom": {"start": {"H282": [0.01, -0.02, -0.55], "H281": [-0.2, 0.07, 0.16], "C4": [0.06, 0.03, 2.39], "O236": [2.09, -0.72, -1.14], "O266": [-2.48, -1.03, -0.66], "O258": [-0.12, 2.8, -0.85], "O222": [-2.54, 1.12, 0.85], "O255": [1.75, 2.28, 0.84], "Si201": [-3.03, 0.45, -0.53], "O237": [-2.32, 1.33, -1.68], "H188": [-2.06, -2.15, 1.12], "Si18": [-0.39, -1.7, 2.79], "Si30": [-1.16, 1.32, 2.84], "Si21": [1.77, 0.53, 2.79], "C8": [3.0, -0.66, 2.0], "C15": [-2.87, 0.84, 2.24], "C1": [-0.67, 3.01, 2.17], "C11": [2.14, 2.28, 2.25], "O270": [1.42, -0.68, -3.82], "C33": [-0.38, -1.69, 4.68], "C45": [-1.2, 1.29, 4.72], "C36": [1.77, 0.53, 4.69]}, "top, those over 0.1 Å from the start": {"H282": [0.0, 0.0, 0.0], "H281": [0.02, 0.02, 0.92], "C4": [0.05, 0.03, 2.27]}, "end, those over 0.1 Å from the start": {"H282": [-0.27, 0.08, -2.12], "H281": [0.05, 0.05, 1.12], "C4": [0.05, 0.03, 2.21]}}, "run_times": ["r²SCAN relaxation in our DFT code (280 atoms): 40 s on 16 vCPUs (AMD EPYC).", "r²SCAN single point with a search for lower states in our DFT code, 5 runs (279 to 281 atoms): 90 to 385 s each on 16 vCPUs (AMD EPYC, Intel Xeon).", "sketches of the reaction's routes from a model of springs: 6 s on 2 vCPUs (AMD EPYC).", "searches for saddles and their ends with a learned potential, and not DFT (281 atoms): 44 s on one shared H100.", "r²SCAN single point in our DFT code, 4 runs (281 atoms): 60 to 192 s each on 16 vCPUs (AMD EPYC, Intel Xeon).", "r²SCAN relaxation of a reaction's end in our DFT code, 7 runs (279 to 281 atoms): 94 to 379 s each on 16 vCPUs (AMD EPYC, Intel Xeon).", "search of the reaction's routes with the learned potential PET-MAD (281 atoms): 1,164 s on 16 vCPUs (AMD EPYC).", "r²SCAN elastic band in our DFT code (281 atoms): 1,306 s on 16 vCPUs (AMD EPYC).", "HSE06 relaxation in our DFT code (280 atoms): 263 s on 16 vCPUs (AMD EPYC).", "HSE06 single point with a search for lower states in our DFT code (280 atoms): 31 s on one H200.", "HSE06 relaxation of a reaction's end in our DFT code (281 atoms): 817 s on 16 vCPUs (Intel Xeon).", "HSE06 relaxation of a reaction's end in our DFT code, 2 runs (279 to 281 atoms): 23 to 24 s each on one H100.", "HSE06 elastic band in our DFT code (281 atoms): 148 s on one H100.", "HSE06 single point with a search for lower states in our DFT code (281 atoms): 565 s on 32 vCPUs (AMD EPYC).", "HSE06 single point with a search for lower states in our DFT code, 3 runs (279 to 281 atoms): 35 to 39 s each on one H100.", "HISS single point with a search for lower states in our DFT code, 3 runs (279 to 281 atoms): 49 to 73 s each on one H100.", "HISS single point with a search for lower states in our DFT code (280 atoms): 70 s on one H200.", "HISS single point with a search for lower states in our DFT code (281 atoms): 708 s on 32 vCPUs (AMD EPYC).", "RPBE single point with a search for lower states in our DFT code, 5 runs (279 to 281 atoms): 58 to 283 s each on 16 vCPUs (AMD EPYC, Intel Xeon).", "r²SCAN+rVV10 single point with a search for lower states in our DFT code, 5 runs (279 to 281 atoms): 131 to 205 s each on 16 vCPUs (AMD EPYC, Intel Xeon).", "LC-ωPBE single point with a search for lower states in our DFT code, 3 runs (279 to 281 atoms): 65 to 75 s each on one H100.", "LC-ωPBE single point with a search for lower states in our DFT code (280 atoms): 58 s on one H200.", "LC-ωPBE single point with a search for lower states in our DFT code (281 atoms): 1,829 s on 32 vCPUs (AMD EPYC).", "r²SCAN displacements of hydrogen in our DFT code, 3 runs (281 atoms): 421 to 748 s each on 16 vCPUs (AMD EPYC)."]}